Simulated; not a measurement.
{"formula": "In2S3", "space_group": "I4_1/amd", "property": "point defect", "of": {"defect": "Sn on In's site", "site": ["In", "8c", 0, 0, 0]}, "method": {"name": "HSE06 supercell at one k-point, with the atoms held where r²SCAN left them after a search in PBEsol, and corrected for its size", "program": "VASP 6.6.1, with our DFT code for the band gap and the permittivities, and pydefect 0.10.1 for the correction", "known_error": "Twenty donors' levels were 0.13 eV from measured ones on average, but the eight deeper than 0.1 eV were 0.3 off and the worst 1.2."}, "notes": ["Only the nearest neighbours are listed, so longer bonds may be left out.", "A shallow level's depth isn't the hybrid's own, since the model takes its mass and permittivity from the study in r²SCAN.", "The remaining notes are on the crystal's structure and ground state.", "The gap in r²SCAN is typically 20 to 30% too narrow, by our tests."], "structure": {"origin_choice": 2, "cell": {"a": 7.678, "c": 32.653}, "sites": [["In", "8c", 0, 0, 0], ["In", "8e", 0, 0.25, 0.2045], ["In", "16h", 0, 0.018, 0.6679], ["S", "16h", 0, 0.0066, 0.7493], ["S", "16h", 0, 0.0118, 0.0778], ["S", "16h", 0, 0.0217, 0.4129]], "relaxed_in": "r²SCAN", "starting_structure": "a measured one from the Crystallography Open Database"}, "values": {"host_band_gap_eV": 1.87, "stable_charges": [1, 0], "further_charges_may_be_stable": true, "transition_levels": [{"charges": "+1/0", "above_valence_band_eV": 1.85, "below_conduction_band_eV": 0.02, "kind": "shallow donor"}]}, "ground_state": {"method": "r²SCAN", "program": "our DFT code", "energy_above_hull_meV_per_atom": 0, "magnetic_order": "none"}, "notes_on_the_results": {"notes": ["Charges from +1 to −1 were calculated, in a supercell of 80 atoms whose images lie 10.9 Å apart. There, at one mean-value k-point, away from Γ, VASP relaxed 14 defect structures with PBEsol, and then, with r²SCAN, the best at each charge that the defect held. A relaxation stops, often at its first step in the second functional, once it is predicted to gain under 4 meV more in the first or 8 meV in the second, and that gain is counted. One that runs out of steps may have up to 50 meV left. The size correction (after Kumagai and Oba) uses a static permittivity of 12.2 to 12.8 by axis. Of three sites it is on the one that is lowest at a charge of +1, by 0.05 and 0.33 eV in PBEsol. Its other charges were started only there, and on another site its levels may differ.", "VASP then ran HSE06 on four of the defect's structures and on the perfect cell, with the atoms held. Those are the states that were stable in r²SCAN or might become so, and the hybrid hasn't tested any other charge. The valence-band top is the perfect cell's highest level, moved by r²SCAN's step from its k-point to the true top, and the gap of 1.9 eV is HSE06's by our DFT code.", "As the Fermi level rises through the gap, the defect's charge goes from +1 to 0. (+1/0) is shallow: no deeper state of its electron was found, and a hydrogen-like model with a calculated band mass of 0.2 free-electron masses binds it by roughly 0.017 eV. No negative state was found to be stable in the gap (but no starting structure put a second electron into the first one's distortion).", "Counting from the valence-band top, the study from r²SCAN's energies, in the same gap, has (+1/0) at 1.68 eV. That study's energy at a charge of 0 isn't plain r²SCAN's, whose self-interaction tends to spread a carrier. The trapped electron's energy is taken from its orbital, as calculated in the same structure without that carrier. Not all of that study's levels are settled.", "At a charge of +1, it has 6 S at 2.49 to 2.63 Å, where In had 6 S at 2.54 to 2.68 Å."]}, "run_times": {"this_property": ["Our DFT code, r²SCAN single point (40 atoms, 9 k-points): 25 s on 4 vCPUs (Intel Xeon Platinum 8259CL).", "Our DFT code, HSE06 single point with band energies (40 atoms, 9 k-points, bands at 1 k-point): 75 s on 32 vCPUs (AMD EPYC).", "Our DFT code, r²SCAN single point with band energies (40 atoms, 25 k-points, bands at 4 k-points): 55 s on 4 vCPUs (Intel Xeon Platinum 8259CL).", "Our DFT code, r²SCAN DFPT Γ-point phonons, permittivity and Born charges with their ground state (40 atoms, 25 k-points, further k-points of its own for the field's response): 10 s on one H100 GPU.", "pydefect, finite-size charge corrections, 21 runs: 2 to 5 s each on 4 vCPUs (AMD EPYC), summing to 67 s.", "Its runs, timed or not, include those on the perfect crystal, and the semilocal search for the defect's structures."]}}